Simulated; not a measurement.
{"subject": "A step of wet etching: the Ge–O bond of GeH(GeH₃)₂–OH, attacked in water by H₂O₂, keeping its O–O bond, with 3 further water molecules", "context": "The cluster is a free molecule that stands for one site of germanium, with no lattice to hold it. The etchant is met in peroxide baths. Clusters and etchants are crossed systematically, so this needn't be a workable etch, and one step's rate isn't a film's etch rate.", "cluster_smiles": "[GeH3][GeH:1]([GeH3])[OH:2]", "etchant_smiles": "[OH:3]O", "numbered_atoms": "1 is the centre, 2 leaves it, and 3 or an atom like it attacks. Protons on N, O, S and halogens are free to move, so the names are of the starting forms.", "total_charge": 0, "method": {"search": "A learned potential (OrbMol-v2), with a correction for the solvent that we fitted to DFT, searched at random for the complexes, intermediates and saddles, with protons passing directly or by way of the other molecules. It kept only paths on which the named etchant breaks the named bond, though a water may bind the centre too, and which leave the cluster's other bonds whole. So an attack by another of the molecules, on another bond or on a capping group may be faster. Most of that search ran on a quicker network that we taught to copy the potential, which then refined the lowest. All structures are closed shells, so no path by way of radicals, or of the solid's own electrons and holes, was searched.", "structures_and_vibrations": "B3LYP-D4 in PySCF, in a C-PCM continuum of water with SMD's radii (but at least 2 Å for metals), then converged the lowest candidates, followed each saddle downhill to both its ends by relaxations in short steps, and gave the vibrations, by differences of its forces. Its basis is def2-SVP on H to F, and def2-TZVP on heavier atoms without the main groups' f functions, with diffuse functions on N, chalcogens and halogens. Every structure, vibration and energy here is from DFT or beyond. ", "energies": "Final energies are single points by PySCF, in the def2-TZVPD basis with density fitting, in SMD's continuum of water at 25 °C, with SMD18's radii for Br and I and at least 2 Å for each metal. Elements past Kr have def2's scalar-relativistic core potentials, and there is no other relativity, no spin–orbit coupling and no counterpoise correction. The second continuum is C-PCM, with 1.2 times the van der Waals radii (1.32 Å for H, and at least 2.4 Å for metals) and no surface tensions. The values in a vacuum are on the same structures. There most ions with two or more negative charges don't bind their last electrons, which only the basis holds in. CCSD(T) is a composite estimate of its basis limit in a vacuum, with ωB97M-V's solvation energy added: Hartree–Fock in quadruple zeta, MP2's correlation extrapolated from triple and quadruple zeta (both by PySCF), and Psi4's DLPNO-CCSD(T) less its local MP2 in triple zeta, with its normal cut-offs, but for a tight one on pairs and looser ones on triples. The bases are jun-cc-pV(n+d)Z for H, B to F and Al to Cl, cc-pwCVnZ for the d block, and aug-cc-pwCVnZ less its highest diffuse shell for the heavier p block, with core potentials from Cu on. The d block's outer cores and the heavier p block's d shells are correlated, and other cores are frozen. On 14 small reactions of ours, the local approximation was 0.014 eV (0.6% of their mean size) from canonical CCSD(T) on average, and at most 0.04 eV (3%), and bound every complex a little too weakly.", "charges_and_bond_orders": "Charges, Wiberg's bond orders (both in intrinsic atomic orbitals) and frontier levels are ωB97M-V's in SMD. Atoms are numbered by their lines in that point's own structure, and angles are in degrees.", "free_energies": "A free energy adds to each method's energy the zero-point and thermal terms of a rigid rotor and harmonic oscillator, with Grimme's free-rotor entropy for soft modes, at 1 mol/L. Each state is the lowest arrangement that was found for it, with no symmetry number or entropy of conformers, so values are for one bond. Changes of conformer and of hydrogen bonds, the moves of protons away from an intermediate's centre or within the reactants' and products' complexes, and a metal's uptake of water are all taken to be fast.", "barriers_and_rates": "The barrier is the largest rise in free energy along the path, from the separate reactants, their complex, or any intermediate that is reached before that rise's top. B3LYP-D4, with estimated thermal terms, judges which minima off the path are so reached. But where such a minimum seemed deep enough to raise the barrier, and its way in lay within about 30 kJ/mol of that top, ωB97M-V at 25 °C settles it for all methods. Every method's barrier is along the path that is lowest by ωB97M-V, which needn't be its own lowest. Rates are Eyring's, with no tunnelling or recrossing. The continuum is that of pure water at 25 °C at every temperature, which is a rough stand-in for a hot or concentrated bath, and its own entropy is counted in the energy. Bringing molecules together costs a gas's entropy here, so a barrier from the separate reactants probably grows too fast with temperature, by roughly 15 kJ/mol in 100 K, and these rates give no reliable activation energy."}, "known_errors": "These calculations missed their check against measurements, in every method. On 31 measured rates of molecules in water, ωB97M-V's barriers are 13 kJ/mol (17%) off on average, which is over a hundredfold in rate. It orders 49 of 53 clearly different pairs of molecules' rates rightly, but its differences are about as far off as the measured ones are large. Against 19 etch rates of Si, Ge and their compounds, each taken as one site's barrier, it's 27 kJ/mol (30%) off, and orders only 16 of 21 clear pairs rightly, so it doesn't predict selectivities. Its 22 activation energies are 30 kJ/mol (51%) too low on average. No molecule tested an oxidation, fluoride's attack on Si, or any bond of Si or Ge but Si–O, and nothing tested HfO₂, ZrO₂, a low-k film or any III–V compound but AlN. In our own tests, three new searches in place of the one, with an earlier and less thorough way of following them up, moved 102 barriers by 4 kJ/mol (6%) on average, 13 of them by over 10, and by at most 26. Converging and vibrating the structures again in a triple-zeta basis on every atom moved 21 smaller cases' barriers by 1.2 kJ/mol (1.4%) on average, and by at most 4. The forces leave out the grid's response. Adding it, on a finer grid, moved 34 structures' free energies by 0.3 kJ/mol on average (0.4% of a typical barrier), and by at most 3.", "separate_reactants": {"about": "The zero of every level is the cluster alone at 1 mol/L, and the etchant together with its waters at 1 mol/L, each in the continuum.", "cluster": {"centre": "Ge2", "centre's_charge": 0.59, "centre's_neighbours": [{"atoms": "Ge2–O1", "group": "OH, which leaves", "length_ang": 1.845, "bond_order": 0.73, "charge": -0.89, "hydrogen_bonds_accepted": 0}, {"atoms": "Ge2–Ge3", "group": "GeH₃", "length_ang": 2.444, "bond_order": 0.96, "charge": 0.25, "angle_from_the_leaving_atom": 108}, {"atoms": "Ge2–Ge4", "group": "GeH₃", "length_ang": 2.443, "bond_order": 0.96, "charge": 0.25, "angle_from_the_leaving_atom": 108}, {"atoms": "Ge2–H6", "group": "H", "length_ang": 1.544, "bond_order": 0.95, "charge": -0.09, "angle_from_the_leaving_atom": 101}], "highest_filled_eV": -9.004, "lowest_empty_eV": 1.026}, "etchant_with_its_waters": {"molecules": "H₂O₂ + 3 H₂O", "highest_filled_eV": -10.452}}, "mechanism": "associative: the centre takes a new group, and the bond breaks afterwards", "lowest_path_found": [{"point": "the reactants' complex", "molecules": "Ge₃H₈O + H₂O₂ + 3 H₂O", "free_energy_at_25_C_kJ_per_mol": {"ωB97M-V": 22.2, "PBE0-D3(BJ)": 18.5, "r²SCAN-D4": 18.0, "LC-ωPBE-D3(BJ)": 22.9, "ωB97M-V in C-PCM": 32.1}, "energy_without_thermal_terms_by_ωB97M-V_kJ_per_mol": -39.9, "centre": "Ge2", "centre's_charge": 0.56, "centre's_neighbours": [{"atoms": "Ge2–O4", "group": "OH, which leaves", "length_ang": 1.866, "bond_order": 0.68, "charge": -0.8, "hydrogen_bonds_accepted": 2}, {"atoms": "Ge2–Ge1", "group": "GeH₃", "length_ang": 2.439, "bond_order": 0.97, "charge": 0.28, "angle_from_the_leaving_atom": 105}, {"atoms": "Ge2–Ge3", "group": "GeH₃", "length_ang": 2.443, "bond_order": 0.96, "charge": 0.27, "angle_from_the_leaving_atom": 107}, {"atoms": "Ge2–H13", "group": "H", "length_ang": 1.546, "bond_order": 0.95, "charge": -0.08, "angle_from_the_leaving_atom": 104}]}, {"point": "saddle 1", "what": "Between the two ends of its descents, Ge2–O5 forms, H18 moves from O5 to O7 and H20 moves from O7 to O9.", "unstable_mode_per_cm": "100i", "that_mode_mostly_changes": ["O7–H20", "O9–H20"], "free_energy_at_25_C_kJ_per_mol": {"ωB97M-V": 99.6, "PBE0-D3(BJ)": 92.4, "r²SCAN-D4": 79.3, "LC-ωPBE-D3(BJ)": 98.6, "ωB97M-V in C-PCM": 106.7}, "energy_without_thermal_terms_by_ωB97M-V_kJ_per_mol": 44.6, "centre": "Ge2", "centre's_charge": 0.57, "centre's_neighbours": [{"atoms": "Ge2–O4", "group": "OH, which leaves", "length_ang": 1.997, "bond_order": 0.49, "charge": -0.9, "hydrogen_bonds_accepted": 1}, {"atoms": "Ge2–Ge1", "group": "GeH₃", "length_ang": 2.441, "bond_order": 0.96, "charge": 0.26, "angle_from_the_leaving_atom": 98}, {"atoms": "Ge2–Ge3", "group": "GeH₃", "length_ang": 2.449, "bond_order": 0.95, "charge": 0.23, "angle_from_the_leaving_atom": 93}, {"atoms": "Ge2–O5", "group": "O(O)", "length_ang": 2.172, "bond_order": 0.33, "charge": -0.54, "hydrogen_bonds_accepted": 1, "angle_from_the_leaving_atom": 165}, {"atoms": "Ge2–H13", "group": "H", "length_ang": 1.543, "bond_order": 0.91, "charge": -0.1, "angle_from_the_leaving_atom": 88}], "other_changing_bonds": [{"atoms": "O5–H18", "length_ang": 1.53, "bond_order": 0.2}, {"atoms": "O7–H18", "length_ang": 1.033, "bond_order": 0.65}, {"atoms": "O7–H20", "length_ang": 1.361, "bond_order": 0.3}, {"atoms": "O9–H20", "length_ang": 1.101, "bond_order": 0.54}], "other_imaginary_modes_counted_as_real_per_cm": ["39i"]}, {"point": "intermediate 1", "what": "an adduct", "molecules": "Ge₃H₉O₃⁻ + H₃O⁺ + 2 H₂O", "free_energy_at_25_C_kJ_per_mol": {"ωB97M-V": 97.4, "PBE0-D3(BJ)": 91.7, "r²SCAN-D4": 78.1, "LC-ωPBE-D3(BJ)": 96.8, "ωB97M-V in C-PCM": 102.9}, "energy_without_thermal_terms_by_ωB97M-V_kJ_per_mol": 40.7, "centre": "Ge2", "centre's_charge": 0.57, "centre's_neighbours": [{"atoms": "Ge2–O4", "group": "OH, which leaves", "length_ang": 2.003, "bond_order": 0.48, "charge": -0.9, "hydrogen_bonds_accepted": 1}, {"atoms": "Ge2–Ge1", "group": "GeH₃", "length_ang": 2.451, "bond_order": 0.94, "charge": 0.23, "angle_from_the_leaving_atom": 95}, {"atoms": "Ge2–Ge3", "group": "GeH₃", "length_ang": 2.438, "bond_order": 0.96, "charge": 0.25, "angle_from_the_leaving_atom": 97}, {"atoms": "Ge2–O5", "group": "O(O)", "length_ang": 2.149, "bond_order": 0.34, "charge": -0.55, "hydrogen_bonds_accepted": 1, "angle_from_the_leaving_atom": 166}, {"atoms": "Ge2–H13", "group": "H", "length_ang": 1.544, "bond_order": 0.91, "charge": -0.11, "angle_from_the_leaving_atom": 88}]}, {"point": "saddle 2", "what": "Between the two ends of its descents, Ge2–O4 breaks, H18 moves from O7 to O8 and H23 moves from O8 to O4.", "unstable_mode_per_cm": "139i", "that_mode_mostly_changes": ["O8–H18", "O7–H18"], "free_energy_at_25_C_kJ_per_mol": {"ωB97M-V": 97.8, "PBE0-D3(BJ)": 91.7, "r²SCAN-D4": 77.8, "LC-ωPBE-D3(BJ)": 96.9, "ωB97M-V in C-PCM": 102.8}, "energy_without_thermal_terms_by_ωB97M-V_kJ_per_mol": 41.5, "centre": "Ge2", "centre's_charge": 0.57, "centre's_neighbours": [{"atoms": "Ge2–O4", "group": "OH, which leaves", "length_ang": 2.019, "bond_order": 0.46, "charge": -0.89, "hydrogen_bonds_accepted": 1}, {"atoms": "Ge2–Ge1", "group": "GeH₃", "length_ang": 2.438, "bond_order": 0.96, "charge": 0.25, "angle_from_the_leaving_atom": 96}, {"atoms": "Ge2–Ge3", "group": "GeH₃", "length_ang": 2.45, "bond_order": 0.94, "charge": 0.23, "angle_from_the_leaving_atom": 94}, {"atoms": "Ge2–O5", "group": "O(O)", "length_ang": 2.13, "bond_order": 0.36, "charge": -0.55, "hydrogen_bonds_accepted": 1, "angle_from_the_leaving_atom": 166}, {"atoms": "Ge2–H13", "group": "H", "length_ang": 1.544, "bond_order": 0.91, "charge": -0.11, "angle_from_the_leaving_atom": 87}], "other_changing_bonds": [{"atoms": "O4–H23", "length_ang": 1.527, "bond_order": 0.2}, {"atoms": "O7–H18", "length_ang": 1.106, "bond_order": 0.53}, {"atoms": "O8–H18", "length_ang": 1.35, "bond_order": 0.31}, {"atoms": "O8–H23", "length_ang": 1.034, "bond_order": 0.65}]}, {"point": "the products' complex", "molecules": "Ge₃H₈O₂ + 4 H₂O", "free_energy_at_25_C_kJ_per_mol": {"ωB97M-V": 15.3, "PBE0-D3(BJ)": 13.3, "r²SCAN-D4": 10.6, "LC-ωPBE-D3(BJ)": 16.5, "ωB97M-V in C-PCM": 23.0}, "energy_without_thermal_terms_by_ωB97M-V_kJ_per_mol": -39.4, "centre": "Ge2", "centre's_charge": 0.54, "centre's_neighbours": [{"atoms": "Ge2–O4", "group": "OH₂, which leaves", "length_ang": 4.118, "bond_order": 0, "charge": -0.78, "hydrogen_bonds_accepted": 1}, {"atoms": "Ge2–Ge1", "group": "GeH₃", "length_ang": 2.44, "bond_order": 0.97, "charge": 0.28}, {"atoms": "Ge2–Ge3", "group": "GeH₃", "length_ang": 2.442, "bond_order": 0.96, "charge": 0.27}, {"atoms": "Ge2–O5", "group": "O(O)", "length_ang": 1.873, "bond_order": 0.67, "charge": -0.49, "hydrogen_bonds_accepted": 1}, {"atoms": "Ge2–H13", "group": "H", "length_ang": 1.547, "bond_order": 0.94, "charge": -0.08}]}], "barrier": {"at_25_C_kJ_per_mol": {"ωB97M-V": 99.6, "PBE0-D3(BJ)": 92.4, "r²SCAN-D4": 79.3, "LC-ωPBE-D3(BJ)": 98.6, "ωB97M-V in C-PCM": 106.7}, "range_over_the_methods_kJ_per_mol": 27.4, "that_range_as_percent_of_ωB97M-V's_barrier": 28, "by_ωB97M-V_it_runs": "from the separate reactants to saddle 1", "its_parts_by_ωB97M-V_kJ_per_mol": {"energy_in_a_vacuum": 28.8, "the_continuum": 15.9, "zero_point_energy": -3.0, "thermal_enthalpy": -3.9, "minus_T_times_entropy": 61.8}, "the_same_rise_by_the_structures'_B3LYP-D4_kJ_per_mol": 94.6}, "rates": [{"celsius": 25, "barrier_by_ωB97M-V_kJ_per_mol": 99.6, "log10_of_the_rate_per_second_with_1_mol_per_L_of_etchant": {"ωB97M-V": -4.6, "PBE0-D3(BJ)": -3.4, "r²SCAN-D4": -1.1, "LC-ωPBE-D3(BJ)": -4.5, "ωB97M-V in C-PCM": -5.9}, "log10_of_the_dilute_rate_constant_from_the_separate_reactants_by_ωB97M-V_L_per_mol_s": -4.6}, {"celsius": 80, "barrier_by_ωB97M-V_kJ_per_mol": 111.4, "log10_of_the_rate_per_second_with_1_mol_per_L_of_etchant": {"ωB97M-V": -3.6, "PBE0-D3(BJ)": -2.5, "r²SCAN-D4": -0.6, "LC-ωPBE-D3(BJ)": -3.5, "ωB97M-V in C-PCM": -4.7}}], "net_reaction": {"about": "That bond's reaction with the neutral reagent, between separate molecules in the continuum with no explicit water, each at 1 mol/L but for water, which is pure. Against eight measured equilibria, ωB97M-V's net reactions are 28 kJ/mol (109%) too favourable for the four in which HF replaces a borate's OH, and 6 (47%) off on average for the rest.", "smiles": "OO + [OH][GeH]([GeH3])[GeH3] >> O + O[O][GeH]([GeH3])[GeH3]", "free_energy_at_25_C_kJ_per_mol": {"ωB97M-V": 4.1, "PBE0-D3(BJ)": 5.9, "r²SCAN-D4": 2.2, "LC-ωPBE-D3(BJ)": 6.6, "CCSD(T)": 1.9, "ωB97M-V in C-PCM": 5.8}, "energy_without_thermal_terms_by_ωB97M-V_kJ_per_mol": -8.0}, "other_saddles_or_held_points": {"about": "These are the structures' own B3LYP-D4 energies, with no thermal terms, above the reactants' complex. None is on the paths above.", "list": [{"between": ["the products' complex", "an adduct"], "is_a_saddle": true, "energy_kJ_per_mol": 87.7, "changing_bonds_ang": ["Ge–O 2.89", "O–H 1.46", "O–H 1.44", "O–H 1.06", "O–H 1.10", "O–H 1.36", "O–H 1.06"]}, {"between": ["the reactants' complex", "an adduct"], "is_a_saddle": true, "energy_kJ_per_mol": 97.1, "changing_bonds_ang": ["Ge–O 2.67", "O–H 1.51", "O–H 1.44", "O–H 1.03", "O–H 1.19", "O–H 1.03", "O–H 1.23", "O–H 1.07", "O–H 1.52"]}]}, "starts_in_the_search": 10085, "series": ["Ge–OH, with H or GeH₃ on the centre, in which what changes is the number of GeH₃ groups on the centre", "GeH(GeH₃)₂–OH with each etchant"], "structures_ang": {"the separate cluster": ["O 2.057 -0.289 0.924", "Ge 0.764 0.193 -0.300", "Ge -0.419 -1.825 -1.007", "Ge -0.672 1.883 0.724", "H 1.656 -0.690 1.712", "H 1.636 0.779 -1.431", "H -1.472 -1.474 -2.078", "H 0.562 -2.861 -1.594", "H -1.140 -2.458 0.201", "H -1.389 1.284 1.951", "H 0.155 3.101 1.184", "H -1.737 2.357 -0.285"], "the reactants' complex": ["Ge -0.818 2.105 -1.406", "Ge -0.530 -0.243 -2.004", "Ge 1.763 -0.961 -2.447", "O -1.112 -1.199 -0.511", "O -0.246 0.454 3.098", "O -0.124 -0.941 3.453", "O 1.023 -1.764 1.151", "O -2.324 0.243 1.451", "O 1.962 0.865 1.422", "H 0.182 2.518 -0.310", "H -0.563 2.969 -2.657", "H -2.250 2.360 -0.896", "H -1.501 -0.674 -3.127", "H 2.732 -0.324 -1.436", "H 1.862 -2.495 -2.347", "H 2.168 -0.522 -3.869", "H -1.580 -2.009 -0.769", "H -1.053 0.457 2.500", "H 0.312 -1.333 2.641", "H 1.524 -0.923 1.075", "H 1.669 1.399 0.667", "H -1.936 -0.280 0.703", "H -2.614 1.077 1.049", "H 0.261 -1.637 0.537", "H 1.190 0.860 2.033"], "saddle 1": ["Ge -0.367 2.243 -2.574", "Ge -0.183 0.858 -0.573", "Ge -0.825 -1.498 -0.762", "O -1.918 1.376 0.268", "O 1.894 0.370 -0.978", "O 2.173 -0.281 -2.247", "O 2.258 -1.238 0.980", "O -1.601 0.164 2.557", "O 0.745 -0.738 2.850", "H 1.009 2.614 -3.167", "H -1.174 1.511 -3.670", "H -1.119 3.554 -2.250", "H 0.533 1.417 0.674", "H -2.150 -1.610 -1.550", "H -1.047 -2.146 0.620", "H 0.227 -2.355 -1.508", "H -2.680 1.070 -0.247", "H 2.153 -0.613 0.165", "H 1.743 -1.152 -2.160", "H 1.369 -0.952 1.969", "H 2.085 -2.135 0.652", "H -1.755 0.816 3.258", "H -1.793 0.647 1.684", "H 0.637 -1.565 3.351", "H -0.213 -0.360 2.658"], "intermediate 1": ["Ge -0.988 -1.487 -0.730", "Ge -0.203 0.818 -0.458", "Ge -0.585 2.327 -2.335", "O -1.773 1.408 0.637", "O 1.734 0.253 -1.198", "O 1.672 -0.597 -2.375", "O 2.448 -1.191 0.826", "O -1.233 0.088 2.801", "O 0.618 -1.552 2.469", "H 0.115 -2.550 -0.546", "H -2.107 -1.790 0.294", "H -1.602 -1.694 -2.135", "H 0.699 1.296 0.700", "H -0.251 3.789 -1.962", "H -2.066 2.288 -2.776", "H 0.281 1.948 -3.559", "H -2.616 1.146 0.236", "H 2.200 -0.643 -0.001", "H 1.536 0.045 -3.094", "H 1.376 -1.339 1.742", "H 3.190 -0.726 1.243", "H -0.990 0.739 3.477", "H -1.500 0.625 1.974", "H 0.192 -2.389 2.214", "H -0.145 -0.815 2.559"], "saddle 2": ["Ge -2.360 0.025 2.387", "Ge -0.481 0.083 0.834", "Ge -1.019 0.430 -1.531", "O 0.013 2.012 1.168", "O -0.509 -2.028 0.555", "O -1.647 -2.479 -0.229", "O 2.544 0.099 -1.527", "O 2.266 2.032 -0.041", "O 1.652 -2.181 -0.904", "H -1.878 0.054 3.856", "H -3.280 1.248 2.176", "H -3.217 -1.248 2.200", "H 0.925 -0.279 1.361", "H -2.549 0.495 -1.741", "H -0.443 1.783 -2.014", "H -0.469 -0.671 -2.462", "H -0.640 2.625 0.798", "H 2.371 0.950 -0.842", "H -2.358 -2.526 0.434", "H 0.798 -2.174 -0.355", "H 2.148 -0.817 -1.210", "H 2.361 2.834 -0.578", "H 1.345 2.098 0.426", "H 2.128 0.310 -2.381", "H 2.299 -2.676 -0.379"], "the products' complex": ["Ge -2.459 -1.073 0.195", "Ge -0.910 0.037 1.719", "Ge -0.776 2.471 1.566", "O 2.395 1.634 -0.148", "O 0.701 -0.701 1.114", "O 1.845 -0.125 1.789", "O 0.389 1.066 -1.906", "O 0.891 -2.907 -0.447", "O 0.571 -1.522 -2.783", "H -2.222 -2.595 0.205", "H -2.245 -0.530 -1.229", "H -3.903 -0.777 0.641", "H -1.019 -0.441 3.186", "H -0.792 2.918 0.094", "H -2.009 3.059 2.282", "H 0.498 3.001 2.250", "H 1.668 1.447 -0.799", "H 2.230 2.540 0.156", "H 2.123 0.569 1.123", "H -0.439 1.094 -1.401", "H 0.457 0.131 -2.227", "H 0.865 -2.144 0.181", "H 0.077 -3.401 -0.262", "H 1.358 -1.674 -3.327", "H 0.706 -2.074 -1.972"]}, "run_times": ["search by a learned potential (OrbMol-v2) plus a model of solvation (25 atoms): 651 s on 32 vCPUs (AMD EPYC).", "convergence of saddles, with the descents to their ends, by B3LYP-D4 in C-PCM water, in PySCF, 5 runs (25 atoms): 712 to 1,132 s each on 8 vCPUs (AMD EPYC, Intel Xeon).", "relaxation of the lowest candidates by B3LYP-D4 in C-PCM water, in PySCF, 3 runs (25 atoms): 365 to 633 s each on 8 vCPUs (AMD EPYC).", "vibrations by B3LYP-D4 in C-PCM water, in PySCF, 7 runs (12 to 25 atoms): 162 to 1,692 s each on 16 vCPUs (AMD EPYC, Intel Xeon).", "search by a learned potential (OrbMol-v2) plus a model of solvation, 3 runs (12 to 13 atoms): 18 to 121 s each on 16 vCPUs (AMD EPYC).", "relaxation of the lowest candidates by B3LYP-D4 in C-PCM water, in PySCF, 5 runs (3 to 13 atoms): 17 to 278 s each on 4 vCPUs (AMD EPYC).", "vibrations by B3LYP-D4 in C-PCM water, in PySCF, 3 runs (3 to 13 atoms): 7 to 184 s each on 4 vCPUs (AMD EPYC, Intel Xeon).", "search by a learned potential (OrbMol-v2) plus a model of solvation, 2 runs (3 to 4 atoms): 10 to 60 s each on 4 vCPUs (AMD EPYC).", "def2-TZVPD single points in PySCF, in four functionals in SMD water, and in ωB97M-V also in C-PCM and a vacuum, 10 runs (3 to 25 atoms): 18 to 929 s each on 4 vCPUs (AMD EPYC, Intel Xeon)."]}